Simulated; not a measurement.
{"formula": "AgBiMo4O14", "space_group": "I4", "property": "spin–orbit splittings at the band edges", "method": {"name": "r²SCAN with spin–orbit coupling", "program": "dft", "known_error": "In our tests on 11 semiconductors with no atom heavier than tellurium, r²SCAN's split-off energies were typically 5% under the measured ones (in Carrier and Wei, arXiv:cond-mat/0403409), while its gaps are usually too narrow, and its spin splittings have had only one test against measurement (Sakano et al., arXiv:1205.3005)."}, "notes": ["The bands, and so the gap, were made self-consistent with spin–orbit coupling, with no atom moved.", "Coordinates of k are in the reciprocal axes of the conventional cell.", "The remaining notes are on the crystal's structure and ground state.", "r²SCAN puts Cu's and Ag's filled d levels too high, so such a compound's gap is typically 0.8 to 1.5 eV too narrow, and can close.", "With spin–orbit coupling a gap in r²SCAN is usually too narrow, so it needn't be nearer the real one than the gap without."], "values": {"r²SCAN_gap_without_the_coupling_eV": 2.82, "r²SCAN_gap_with_the_coupling_eV": 2.49, "valence_top_at": "near k = (0.5, 0, 0.33)", "conduction_bottom_at": "near k = (0, 0, 0.5)", "valence_spin_splitting_meV": 21, "valence_spin_splitting_coefficient_α_eV_Å": 0.1, "conduction_spin_splitting_meV": 110}, "structure": {"cell": {"a": 8.939, "c": 8.26}, "sites": [["Ag", "2a", 0, 0, 0.0025], ["Bi", "2a", 0, 0, 0.4089], ["Mo", "8c", 0.1226, 0.3333, 0.7178], ["O", "4b", 0, 0.5, 0.1828], ["O", "8c", 0.0656, 0.2449, 0.8917], ["O", "8c", 0.1039, 0.2095, 0.5556], ["O", "8c", 0.1097, 0.8091, 0.2365]], "relaxed_in": "r²SCAN", "starting_structure": "a calculated one from the Open Quantum Materials Database"}, "ground_state": {"method": "r²SCAN", "program": "dft", "energy_above_hull_meV_per_atom": 45, "magnetic_order": "none"}, "notes_on_the_results": {"notes": ["Without the coupling, neither edge is a threefold level that lies clear of the other bands, so no split-off energy is given.", "Spins at the valence edge: the band's two branches lie 21 meV apart. The edge lies 0.127 Å⁻¹ from the zone-boundary point k = (0.5, 0, 0.5), where time reversal makes them meet, and 6.1 meV higher than the band there. Near that point they part by 2αk, with a linear coefficient α of 0.10 eV Å roughly across [0 3 1] and next to nothing along it. The spins circle round the point at right angles to k, in Rashba's pattern. Their component along any one axis makes up at most 59% of their squared length, with each direction of k weighted by its splitting squared. The points that are equivalent to it, or nearly, have other axes, and over them all the share is 43%. Rashba's pattern makes up 86% of the spins' squared length, with the same weights.", "Spins at the conduction edge: the band's two branches lie 112 meV apart. The edge is a valley away from the k-points at which time reversal makes them meet, so it has no linear coefficient. Of such points the band comes nearest to the edge at the zone-boundary point k = (1, 0, 0), 121 meV higher, near which its branches part by 2αk, with α of 0.51 eV Å across [0 0 1] and 0.22 along it."]}, "run_times": {"this_property": ["r²SCAN+SOC single point with band energies (20 atoms, 3×3×3 k-mesh, with a search for the band edges over many further k-points): 45 s on 16 vCPUs (AMD EPYC)."]}}